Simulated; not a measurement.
{"formula": "Al(SO4)F", "space_group": "C2/c", "property": "orbital make-up of the electronic states", "method": {"name": "r²SCAN, with Löwdin's projections of the states", "program": "our DFT code", "known_error": "In our tests on 61 crystals, our DFT code and VASP agreed within 0.05 eV on a centre and 1 point on a share nine times in ten, but another choice of orbitals often changes a share by 10 to 60% of itself, and typically moves a centre by 0.1 eV, or by 0.3 for an early metal's d and 0.7 for a metal's p."}, "notes": ["Our DFT code projects the states on free atoms' orbitals, made orthogonal by Löwdin's method, and our own script averages over energy, so counts and shares are approximate.", "A shell's centre is the mean energy of the middle 80% of its filled states, over all its element's atoms, and its marks are the means around their 10% and 90% points. Its count includes its share of the bonds, so a formally empty shell has one too.", "What a shell has below the lowest energy that is counted, as in the 2s bands of N, O and F, is left out, so its count can be short.", "Energies are from the valence-band top, and states are counted down to −12 eV. A shell may have gaps between its marks, so its centre is a mean and needn't be a level. Weight in a distant band can pull a mark far out, and the centre too.", "The shares of the highest filled and the lowest empty state are means over any states that are degenerate with them. Those within 0.3 eV can differ, since a flatter band nearby can outweigh that state.", "The remaining notes are on the crystal's structure and ground state.", "The gap in r²SCAN is typically 20 to 30% too narrow, by our tests."], "caution": "Some of these results are doubtful; see the notes after them.", "values": {"filled_shells": {"Al 3p": {"electrons_per_atom": 0.7, "centre_eV": -6.46, "lower_mark_eV": -9.9, "upper_mark_eV": -3.2}, "S 3p": {"electrons_per_atom": 1.2, "centre_eV": -6.64, "lower_mark_eV": -8.0, "upper_mark_eV": -3.4}, "O 2p": {"electrons_per_atom": 4.9, "centre_eV": -3.16, "lower_mark_eV": -7.8, "upper_mark_eV": -0.6}, "F 2p": {"electrons_per_atom": 5.7, "centre_eV": -3.99, "lower_mark_eV": -6.0, "upper_mark_eV": -2.3}}, "shares_within_0.3_eV_of_the_valence_band_top_percent": {"O 2p": 98, "F 2p": 1, "the rest": 1}, "shares_within_0.3_eV_of_the_conduction_band_bottom_percent": {"O 2p": 8, "Al 3p": 3, "S 3p": 1, "F 2p": 1, "the rest": 87}, "shares_of_the_highest_filled_state_percent": {"O 2p": 99, "the rest": 1}, "shares_of_the_lowest_empty_state_percent": {"O 2p": 7, "S 3p": 1, "the rest": 92}}, "structure": {"cell": {"a": 6.549, "b": 7.651, "c": 6.81, "beta": 116.28}, "sites": [["Al", "4a", 0, 0, 0], ["S", "4e", 0, 0.3356, 0.25], ["O", "8f", 0.0803, 0.2257, 0.1201], ["O", "8f", 0.187, 0.448, 0.3962], ["F", "4e", 0, 0.9234, 0.25]], "relaxed_in": "r²SCAN", "starting_structure": "a calculated one from the Open Quantum Materials Database"}, "ground_state": {"method": "r²SCAN", "program": "our DFT code", "energy_above_hull_meV_per_atom": 0, "magnetic_order": "none"}, "notes_on_the_results": {"notes": ["The rest of the states lies in shells that aren't named, such as most elements' outer s, or in no orbital, as between the atoms. At the conduction-band bottom it is so large that the named shells are a poor description.", "The remaining notes are on the crystal's structure and ground state.", "The crystal's relaxation began in space group P-1 with 14 atoms in the primitive cell, and ended within 0.03 Å of the higher symmetry of space group C2/c."]}, "run_times": {"this_property": ["Our DFT code, r²SCAN single point with density of states (14 atoms, 144 k-points, 1,296-point k-mesh for the density of states): 25 s on 16 vCPUs (AMD EPYC)."]}}